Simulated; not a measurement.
{"formula": "Ni10SnP3", "space_group": "P-3m1", "property": "relaxed structure and formation energy", "method": {"name": "r²SCAN", "program": "dft", "known_error": "On compounds other than oxides and halides in our tests, it missed measured formation enthalpies by 0.06 eV per atom and volumes by 1.6% on average. Its competing phases and elements may have used any of our builds. Put on one zero, their energies agreed within 0.13 meV per atom in nine of ten, but about one magnetic run in fifty ended in another state."}, "notes": ["A learned potential took the relaxation's first steps, and DFT finished it. No distortion of lower symmetry was looked for, except any that an order of spins or orbitals brings, so the crystal may be unstable against one.", "The values with spin–orbit coupling rest on a further run, with no atom moved. All the others leave it out.", "The hull is built from a list of measured and predicted phases of these elements, in the same method. Most of those were relaxed by a learned potential and then loosely by DFT, which in a few left the potential's cell as it was.", "In our tests the cohesive energies of 22 transition metals missed by 0.4 eV per atom on average, and a compound carries its elements' errors in proportion.", "The states at the Fermi level are averaged over about 0.1 eV.", "A label such as Ni1 counts that element's sites, in the structure's order.", "Our list of phases has no other structure of this formula, so none was compared.", "r²SCAN puts grey tin, the reference for Sn, about 0.1 eV per atom too far below white tin, the metal (against the real difference in Mehl et al., arXiv:2010.07168). So a metal's formation energy can be about 0.1 eV too high for each Sn atom, as our fit to measured intermetallics also finds, with a wide scatter. That changes its energy above the hull only where elemental Sn is a competing phase."], "values": {"formation_energy_eV_per_atom": -0.424, "energy_above_hull_meV_per_atom": 0, "cohesive_energy_eV_per_atom": 4.71, "band_gap_eV": 0.0, "states_at_fermi_level_per_eV_per_atom": 0.32, "unenhanced_sommerfeld_coefficient_mJ_per_K2_per_mol_of_atoms": 0.76, "density_g_per_cm3": 8.33, "volume_Å3_per_atom": 11.37, "magnetic_order": "none", "formation_energy_with_spin_orbit_eV_per_atom": -0.423, "band_gap_with_spin_orbit_eV": 0.0, "states_at_fermi_level_with_spin_orbit_per_eV_per_atom": 0.32, "dimensions_of_bonding": 3, "is_polar": false, "nearest_neighbours_Å": {"Ni–P": 2.18, "Ni–Sn": 2.43}, "neighbours": {"Ni1": "3 P at 2.27 Å and 10 Ni (1 at 2.28, 3 at 2.50 and 6 at 2.82 Å)", "Ni2": "3 P at 2.34 Å, 1 Sn at 2.43 Å and 9 Ni (3 at 2.49 and 6 at 2.75 Å)", "Ni3": "3 P at 2.38 Å, 9 Ni (3 at 2.49, 3 at 2.69 and 3 at 2.76 Å) and 1 Sn at 2.52 Å", "Ni4": "2 P at 2.23 Å (143° apart), 9 Ni at 2.46 to 2.82 Å and 2 Sn at 2.84 Å", "Ni5": "2 P at 2.27 Å, 7 Ni at 2.49 to 2.76 Å and 2 Sn at 2.62 and 3.01 Å", "Ni6": "3 P (2 at 2.18 and 1 at 2.28 Å), 6 Ni at 2.49 to 2.67 Å and 1 Sn at 2.58 Å", "Ni7": "3 P (2 at 2.25 and 1 at 2.30 Å), 8 Ni at 2.49 to 2.77 Å and 1 Sn at 2.58 Å", "Sn1": "12 Ni (6 at 2.58 and 6 at 2.62 Å) [icosahedron]", "Sn2": "14 Ni at 2.43 to 3.01 Å", "P1": "8 Ni (4 at 2.18, 2 at 2.30 and 2 at 2.38 Å) [PNi₈ cube]", "P2": "9 Ni at 2.23 to 2.34 Å"}, "lowest_mixture_of_other_formulas": [{"formula": "Ni7SnP2", "space_group": "I4/mmm", "share_of_atoms": 0.714, "formation_energy_eV_per_atom": -0.405, "structure_is_from": "Alexandria"}, {"formula": "Ni3P", "space_group": "I-4", "share_of_atoms": 0.286, "formation_energy_eV_per_atom": -0.438, "structure_is_from": "the Materials Project"}], "energy_above_that_mixture_meV_per_atom": -10}, "measured": ["Measured at an unlisted temperature: a = 7.674 Å and c = 9.621 Å (Keimes et al., Zeitschrift für anorganische und allgemeine Chemie 625, 207, 1999; COD 1521384). The relaxed volume is 2.7% smaller. In the measured cell, the relaxed fractional coordinates put every atom within 0.02 Å of its measured place.", "Measured: volume 11.68 Å³/atom (diffraction)."], "structure": {"cell": {"a": 7.604, "c": 9.535}, "sites": [["Ni", "2c", 0, 0, 0.1195], ["Ni", "2d", "1/3", "2/3", 0.116], ["Ni", "2d", "1/3", "2/3", 0.5962], ["Ni", "6g", 0.3385, 0, 0], ["Ni", "6i", 0.1373, 0.8627, 0.6989], ["Ni", "6i", 0.1887, 0.8113, 0.4276], ["Ni", "6i", 0.4909, 0.5091, 0.2595], ["Sn", "1b", 0, 0, 0.5], ["Sn", "2d", "1/3", "2/3", 0.8609], ["P", "3f", 0.5, 0, 0.5], ["P", "6i", 0.1643, 0.8357, 0.1908]], "relaxed_in": "r²SCAN", "before_relaxation": {"source": "a measured one from the Crystallography Open Database", "space_group": "P-3m1", "cell": {"a": 7.674, "c": 9.621}, "sites": [["Ni", "2c", 0, 0, 0.1195], ["Ni", "2d", "1/3", "2/3", 0.1153], ["Ni", "2d", "1/3", "2/3", 0.5974], ["Ni", "6g", 0.3383, 0, 0], ["Ni", "6i", 0.1383, 0.8617, 0.6987], ["Ni", "6i", 0.1886, 0.8114, 0.4281], ["Ni", "6i", 0.4912, 0.5088, 0.2593], ["Sn", "1b", 0, 0, 0.5], ["Sn", "2d", "1/3", "2/3", 0.8609], ["P", "3f", 0.5, 0, 0.5], ["P", "6i", 0.1647, 0.8353, 0.1913]]}}, "notes_on_the_results": {"notes": ["Through its 2 to 3 P, each Ni shares edges with 0 to 3 Ni, and corners with 14 to 18 Ni (Ni–P–Ni 67 to 180°). That count leaves out Sn.", "The formation energy is relative to ferromagnetic fcc Ni, grey Sn and black P (measured enthalpies usually start from red P or else from white P, which lies higher).", "The relaxed crystal is itself among the listed phases, one from the Materials Project, and the Materials Project or the COD lists a sample in its space group.", "No lower state came from starting with parallel spins."]}, "run_times": {"relaxation_and_ground_state": ["The learned potential PET-OMat, first guess at the structure, which DFT may not use (42 atoms): 10 s on 4 vCPUs (Intel Xeon).", "r²SCAN single point (42 atoms, 18 k-points, spin-polarised): 48 s on 4 vCPUs (AMD EPYC).", "r²SCAN single point, 4 runs (42 atoms): from 15 s (100 k-points, light settings) to 32 s (243 k-points) on 16 vCPUs (AMD EPYC), summing to 92 s.", "r²SCAN relaxation (42 atoms, 100 k-points, 7 steps): 36 s on 16 vCPUs (AMD EPYC).", "r²SCAN single point with band energies (42 atoms, 100 k-points, bands at 84 k-points): 46 s on 16 vCPUs (AMD EPYC).", "r²SCAN single point with density of states (42 atoms, 36 k-points, 288-point k-mesh for the density of states): 17 s on 16 vCPUs (AMD EPYC).", "r²SCAN+SOC single point with density of states (42 atoms, 36 k-points, 288-point k-mesh for the density of states): 96 s on 16 vCPUs (AMD EPYC).", "Together these used 80 vCPU-minutes."]}}